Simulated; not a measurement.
{"formula": "NaAlSeS", "space_group": "I2_12_12_1", "property": "band gap", "method": {"name": "HSE06, without phonons or spin–orbit coupling, but for the values that name the coupling", "program": "dft", "known_error": "In our tests on crystals other than halides to which it gave 4 to 6 eV, HSE06 missed 14 measured band gaps by 0.4 eV on average, nearly always too narrow, and 28 edges of absorption by as much, either way."}, "caution": "The crystal's structure or ground state is in some doubt; see the notes after the results.", "values": {"band_gap_eV": 4.17, "gap_type": "direct", "valence_top_at": "Γ", "conduction_bottom_at": "Γ", "least_direct_gap_eV": 4.17, "band_gap_with_spin_orbit_eV": 4.13}, "structure": {"cell": {"a": 6.351, "b": 6.513, "c": 9.37}, "sites": [["Na", "4c", 0, 0.25, 0.1026], ["Al", "4c", 0, 0.25, 0.6189], ["Se", "4a", 0.695, 0, 0.25], ["S", "4b", 0.25, 0.928, 0]], "relaxed_in": "r²SCAN", "starting_structure": "a calculated one from the Open Quantum Materials Database"}, "ground_state": {"method": "r²SCAN", "program": "dft", "energy_above_hull_meV_per_atom": 7, "band_gap_eV": 3.81, "magnetic_order": "none"}, "notes_on_the_results": {"notes": ["The gap with spin–orbit coupling is HSE06's, less the 0.04 eV that the coupling takes from the gap in r²SCAN on this structure.", "The remaining notes are on the crystal's structure and ground state.", "The crystal lies 7 meV per atom above another structure of this formula, one from our own calculations in space group Pnma."]}, "run_times": {"this_property": ["HSE06 single point with band energies (8 atoms, 3×3×3 k-mesh, bands at 7 k-points): 13 s on 16 vCPUs (Intel Xeon).", "r²SCAN+SOC single point with band energies (8 atoms, 48 k-points, with a search for the band edges over many further k-points): 18 s on 16 vCPUs (Intel Xeon).", "Together these used 8.3 vCPU-minutes.", "Of these, the runs added for a study of the band edges with spin–orbit coupling (methods run: r²SCAN+SOC) used 4.8 vCPU-minutes.", "A calculation may also rest on runs that weren't added for it."]}}